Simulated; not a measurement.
{"defect": "Al in place of Ru", "place": "in the electrode's outer plane at interface 1", "stack": "amorphous SiO₂ between Ru(0001) electrodes with 1.1 more O per nm²", "series": ["The electrode's outermost Ru site at interface 1, in a stack of amorphous SiO₂ between Ru(0001) electrodes with 1.1 more O per nm², by what takes it", "Al in place of Ru, in a stack of amorphous SiO₂ between Ru(0001) electrodes with 1.1 more O per nm², by its depth"], "model": "The clean cell has 185 atoms and an area of 95 Å², with sides of 9.8 and 9.8 Å. It repeats the electrode and the oxide with no vacuum, so it's a shorted capacitor with two interfaces, whose outer planes of metal are 21.1 Å apart. The electrode is 5 atomic planes of hcp Ru(0001). It has r²SCAN's lattice. The oxide has 1 O atom beyond its formula for each interface. The learned potential PET-MAD melted the oxide and cooled it over 19 ps to its bulk's density, with springs that kept the electrode whole, the silica fully bonded and the layers from mixing. r²SCAN took the lowest of 2 such stacks, tried 14 local disturbances on it (none of the last round lowered it by over 0.06 eV), and relaxed its atoms and period. A later switch of two bonds lowered it by 0.7 eV, and is included. It is one model, and a real interface has many structures. A barrier comes from a straight line through the oxide's inner potentials, extended towards the metal, though in a glass they can bend. ", "method": "Plane-wave PAW DFT, with waves that fade out about a cutoff of 510 eV and end at 561, a shifted 2×2×1 k-mesh and 0.2 eV of Gaussian smearing, extrapolated to none. The meta-GGA r²SCAN relaxed all the atoms. The screened hybrid HSE06, the meta-GGA LAK and the GGA PBEsol are single points on its structures. Each functional's last run had a search for lower electronic states, and a free spin unless a note says otherwise. A hybrid gives the oxide the widest gap of these, and is the least suited to the metal. The learned potential PET-MAD relaxed 11 starts at this site. r²SCAN relaxed 1 of the resulting forms. Before r²SCAN's lowest form was chosen, another learned potential relaxed 64 distortions of the best so far, and r²SCAN relaxed 1 of the new forms that it gave. The lattice is the clean stack's. Every formation energy includes r²SCAN's step to a 4×4×1 mesh, which is −0.07 eV. The oxide's band edges are its bulk's in the same functional, lined up by the potential at its inner atoms. A glass's lie in the tails of its bands. The cell is neutral, so any charge on the defect comes from the electrodes, whose Fermi level sets it. Every value is for this cell's 10.5 × 10¹³ defects per cm², with no correction to a lone defect. Inside the oxide that density favours smaller charges, lowers a positive defect's levels and raises a negative one's. No value has vibrations or temperature.", "known_errors": "Against 10 measured barriers for electrons, in stacks with stoichiometric interfaces, HSE06 was 1.34 eV off on average (42% of their size), mostly too low. That failed our check, as it did no better between like cases than predicting no change. Against 8 measured barriers for electrons, in stacks with oxidised interfaces, HSE06 was 0.80 eV off on average (25% of their size), mostly too low. That failed our check, as it did no better between like cases than predicting no change. A defect's shift of the barrier had the measured sign in 9 of 9 cases in HSE06, as a median over sites, though 7 of those medians were under 0.1 eV. No formation energy or size of a shift was checked. Where this model's barriers differ from a real gate's, a defect inside the oxide can take another charge there, and its energy differs by about its charge times that. In r²SCAN, doubling the cell's area (at one k-point) lowered the formation energies of charged defects inside the oxide by 0.07 to 0.21 eV in HfO₂ (four cases, averaging 3.5% of their mean size) and by 0.4 to 0.5 eV in SiO₂ (three, 23%). It moved two in amorphous Al₂O₃ by −0.1 and +0.7 eV, the second of which had rebuilt the small cell's glass, and two at an interface by up to 0.06 eV. A harder search, from other random starts, agreed within 0.02 eV in 22 of 23 sampled cases, and lowered one O vacancy in a glass by 1.4 eV (23%). Both used only PET-MAD. Further starts from another learned potential lowered 5 of 50 cases by over 0.1 eV, by a median of 0.4 eV (19%) and up to 4.8, and the method says whether this case had those. No search annealed, so a lower form can still be missed, above all in a glass.", "notes": ["With a free spin HSE06 makes a false magnet of this electrode (0.32 μB on its average atom), so its values here have no spin."], "conventions": "A formation energy exchanges atoms with fcc Al and hcp Ru. A solid element has its r²SCAN structure and no spin, and a hybrid's energy for a metal is a doubtful zero. Edges and peaks count from the Fermi level, and the near atoms' places from the defect, with z rising through the oxide from interface 1 to 2. The barrier runs from the Fermi level to the oxide's conduction edge. The bands' shift fades towards a far electrode because the two are shorted. The barrier's shift follows that of the bands back to the nearer interface, and a positive one raises the electrode's effective work function.", "the_site_in_the_clean_stack_in_r²SCAN": [{"atom": "Ru74", "bonds_angstrom": ["O 2.23", "Ru 2.56", "Ru 2.58", "Ru 2.62", "Ru 2.65", "Ru 2.67", "Ru 2.72", "Ru 2.73", "Ru 2.76", "Ru 2.79"], "bader_charge": 0.14}], "formation_energy_eV": {"HSE06": -1.95, "LAK": -1.55, "r²SCAN": -1.7, "PBEsol": -1.63}, "electron_barrier_of_the_clean_interface_eV": {"HSE06": 3.34, "LAK": 2.76, "r²SCAN": 3.07, "PBEsol": 2.79}, "shift_of_that_barrier_eV": {"HSE06": -0.09, "LAK": -0.07, "r²SCAN": -0.07, "PBEsol": -0.06}, "agreement_of_the_functionals": {"formation_energy": "the same sign in all, with a spread of 0.40 eV, or 23% of its mean size", "shift_of_the_barrier": "the same sign in all, with a spread of 0.03 eV, or 41% of its mean size"}, "relaxed_structure": {"r²SCAN": {"bonds_angstrom": {"Al186": {"O165": 1.88, "Ru62": 2.68, "Ru63": 2.7, "Ru60": 2.73, "Ru46": 2.76, "Ru57": 2.77, "Ru73": 2.78, "Ru75": 2.79, "Ru71": 2.86}}, "largest_move_of_a_host_atom_angstrom": {"within 5 Å": 0.27, "beyond": 0.07}, "near_atoms_angstrom": {"Al186": [0.0, 0.0, 0.0], "O165": [1.21, 0.51, 1.35], "Ru62": [-1.86, 1.92, -0.21], "Ru63": [-2.6, -0.71, -0.2], "Ru60": [-0.31, 1.45, -2.28], "Ru46": [-1.06, -1.13, -2.29], "Ru57": [1.55, -0.49, -2.24], "Ru73": [0.85, 2.64, -0.21], "Ru75": [-0.72, -2.68, -0.21], "Ru70": [2.76, 0.68, -0.2], "Ru71": [1.94, -2.09, -0.17], "Si127": [1.62, -0.59, 2.52], "O181": [1.71, -2.03, 1.82], "O184": [0.4, -0.49, 3.59], "Ru49": [-2.93, 0.82, -2.27], "Ru56": [2.31, 2.11, -2.25], "Ru58": [0.81, -3.07, -2.27]}}}, "other_minima_without_the_electronic_search": {"r²SCAN": [{"eV_higher": 0.18, "bonded_to": "eight Ru and one O"}]}, "electrons": {"HSE06": {"oxide_edges_nearest_the_defect_in_the_clean_stack_eV": {"valence": -4.13, "conduction": 3.34}, "bader_charges": {"Al186": 1.87, "O165": -1.6, "Ru62": -0.31, "Ru63": -0.26, "Ru60": -0.12, "Ru46": -0.06, "Ru57": -0.15}, "their_changes_from_the_clean_stack": {"O165": -0.22, "Ru62": -0.26, "Ru63": -0.21, "Ru60": -0.2, "Ru46": -0.1, "Ru57": -0.22}, "shift_of_the_oxide's_bands_eV_by_distance_from_that_interface": {"5 Å": -0.07, "8 Å": -0.05, "11 Å": -0.04, "14 Å": -0.02, "17 Å": 0.0}}, "LAK": {"oxide_edges_nearest_the_defect_in_the_clean_stack_eV": {"valence": -3.46, "conduction": 2.76}, "bader_charges": {"Al186": 1.85, "O165": -1.61, "Ru62": -0.33, "Ru63": -0.26, "Ru60": -0.12, "Ru46": -0.05, "Ru57": -0.16}, "their_changes_from_the_clean_stack": {"O165": -0.2, "Ru62": -0.27, "Ru63": -0.2, "Ru60": -0.2, "Ru46": -0.09, "Ru57": -0.23}, "spin_on_the_near_atoms_muB": 0.0, "shift_of_the_oxide's_bands_eV_by_distance_from_that_interface": {"5 Å": -0.06, "8 Å": -0.04, "11 Å": -0.03, "14 Å": -0.01, "17 Å": 0.0}}, "r²SCAN": {"oxide_edges_nearest_the_defect_in_the_clean_stack_eV": {"valence": -3.29, "conduction": 3.07}, "bader_charges": {"Al186": 1.88, "O165": -1.6, "Ru62": -0.31, "Ru63": -0.26, "Ru60": -0.13, "Ru46": -0.07, "Ru57": -0.16}, "their_changes_from_the_clean_stack": {"O165": -0.22, "Ru62": -0.27, "Ru63": -0.21, "Ru60": -0.2, "Ru46": -0.11, "Ru57": -0.22}, "spin_on_the_near_atoms_muB": 0.0, "shift_of_the_oxide's_bands_eV_by_distance_from_that_interface": {"5 Å": -0.06, "8 Å": -0.04, "11 Å": -0.03, "14 Å": -0.01, "17 Å": 0.0}}, "PBEsol": {"oxide_edges_nearest_the_defect_in_the_clean_stack_eV": {"valence": -2.84, "conduction": 2.79}, "bader_charges": {"Al186": 1.75, "O165": -1.55, "Ru62": -0.28, "Ru63": -0.24, "Ru60": -0.12, "Ru46": -0.07, "Ru57": -0.14}, "their_changes_from_the_clean_stack": {"O165": -0.23, "Ru62": -0.23, "Ru63": -0.19, "Ru60": -0.18, "Ru46": -0.1, "Ru57": -0.2}, "spin_on_the_near_atoms_muB": 0.0, "shift_of_the_oxide's_bands_eV_by_distance_from_that_interface": {"5 Å": -0.06, "8 Å": -0.04, "11 Å": -0.02, "14 Å": -0.01, "17 Å": 0.0}}}, "run_times": ["search of the defect's forms with the learned potential PET-MAD (185 atoms): 126 s on 16 vCPUs (AMD EPYC).", "relaxation with r²SCAN, 3 runs (185 atoms): 163 to 217 s each on 16 vCPUs (AMD EPYC, Intel Xeon).", "single point with r²SCAN, 4 runs (185 atoms): 195 to 903 s each on 16 vCPUs (AMD EPYC, Intel Xeon).", "relaxations with a learned potential, and not DFT (185 atoms): 10 s on one shared H100.", "single point with HSE06, 2 runs (185 atoms): 42 to 1,002 s each on one H200.", "single point with HSE06 (185 atoms): 47 s on one H100.", "single point with LAK, 2 runs (185 atoms): 747 to 1,295 s each on 16 vCPUs (AMD EPYC).", "single point with PBEsol, 2 runs (185 atoms): 274 to 430 s each on 16 vCPUs (AMD EPYC)."]}